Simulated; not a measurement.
{"formula": "Sn2TeS6", "space_group": "P-31m", "property": "band gap", "method": {"name": "HSE06, without phonons or spin–orbit coupling, but for the values that name the coupling", "program": "dft", "known_error": "In our tests on 150 semiconductors to which it gave 1 to 4 eV, HSE06 missed the measured gap by 0.3 eV on average, and was up to about 1 eV too narrow in ionic ones."}, "notes": ["HSE06's band edges were sought on its k-mesh, at points where the ground state's bands lie at or near their edges, and where its own levels pointed to a narrower gap. So a place that symmetry doesn't fix is usually taken from those bands, and is only rough.", "The change that spin–orbit coupling makes to the gap is from HSE06 made self-consistent with it.", "Coordinates of k are in the reciprocal axes of the conventional cell."], "values": {"band_gap_eV": 1.38, "gap_type": "indirect", "valence_top_at": "A", "conduction_bottom_at": "near k = (0.63, −0.27, 0.33)", "least_direct_gap_eV": 1.98, "least_direct_gap_at": "A", "band_gap_with_spin_orbit_eV": 1.36, "least_direct_gap_with_spin_orbit_eV": 1.8}, "structure": {"cell": {"a": 6.427, "c": 5.988}, "sites": [["Sn", "2c", "1/3", "2/3", 0], ["Te", "1a", 0, 0, 0], ["S", "6k", 0.3456, 0, 0.2485]], "relaxed_in": "r²SCAN+rVV10", "starting_structure": "a calculated one from the Alexandria database"}, "ground_state": {"method": "r²SCAN+rVV10", "program": "dft", "energy_above_hull_meV_per_atom": 38, "band_gap_eV": 0.97, "band_gap_with_spin_orbit_eV": 0.96, "magnetic_order": "none"}, "run_times": {"this_property": ["HSE06 single point with band energies, 2 runs (9 atoms): 14 s (3×3×3 k-mesh, bands at 2 k-points) and 21 s (81 k-points, bands at 3 k-points) on 16 vCPUs (AMD EPYC).", "HSE06+SOC single point with band energies (9 atoms, 3×3×3 k-mesh, bands at 2 k-points): 64 s on 16 vCPUs (AMD EPYC).", "Together these used 26 vCPU-minutes."]}}